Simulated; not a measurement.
{"formula": "SrCrO(AsO4)", "space_group": "C2/c", "property": "orbital make-up of the electronic states", "method": {"name": "r²SCAN+U (U = 1 eV on Cr), with Löwdin's projections of the states", "program": "our DFT code", "known_error": "In our tests on eleven compounds of Cr to Ni, VASP's U, which acts on other orbitals than our DFT code's, gave the d states 1 to 9 points more of the valence edge, in one made the lowest empty state another band's, and moved the d states' centre up by up to 0.4 eV and the anion's p down by up to 0.6 in the five where those were compared, while another choice of orbitals often changes a share by 10 to 60% of itself."}, "notes": ["Our DFT code projects the states on free atoms' orbitals, made orthogonal by Löwdin's method, and our own script averages over energy, so counts and shares are approximate.", "A shell's centre is the mean energy of the middle 80% of its filled states, over all its element's atoms, and its marks are the means around their 10% and 90% points. Its count includes its share of the bonds, so a formally empty shell has one too.", "What a shell has below the lowest energy that is counted, as in the 2s bands of N, O and F, is left out, so its count can be short.", "Energies are from the valence-band top, and states are counted down to −12 eV, or −17 for As 4s. A shell may have gaps between its marks, so its centre is a mean and needn't be a level. Weight in a distant band can pull a mark far out, and the centre too.", "The U lowers the filled states of the shell that it acts on and raises the empty ones, so these figures depend on its size.", "The shares of the highest filled and the lowest empty state are means over any states that are degenerate with them. Those within 0.3 eV can differ, since a flatter band nearby can outweigh that state.", "The rest of the states lies in shells that aren't named, such as most elements' outer s, or in no orbital, as between the atoms. Most metals' empty p shells aren't projected on, so their neighbours' counts and shares take in part of that weight.", "The empty d shell of Sr is projected on for the shares, and not for the counts.", "The d shell of Sr is wide enough to take in part of the neighbours' states, so its weight in the filled states can be too high.", "The remaining notes are on the crystal's structure and ground state.", "In our tests on oxides, the gap in r²SCAN with a U missed measured ones by 0.5 eV on average, and was about as often too wide as too narrow.", "r²SCAN+U can choose the wrong magnetic order, or give one to a crystal that really has none."], "structure": {"cell": {"a": 6.819, "b": 9.055, "c": 7.138, "beta": 113.54}, "sites": [["Sr", "4e", 0, 0.3276, 0.25], ["Cr", "4a", 0, 0, 0], ["As", "4e", 0, 0.6875, 0.25], ["O", "4e", 0, 0.0666, 0.25], ["O", "8f", 0.1022, 0.2078, 0.6134], ["O", "8f", 0.1838, 0.425, 0.9219]], "relaxed_in": "r²SCAN+U (U = 1 eV on Cr)", "starting_structure": "a calculated one from the Alexandria database"}, "values": {"filled_shells": {"Cr 3d": {"electrons_per_atom": 4.1, "centre_eV": -2.68, "lower_mark_eV": -5.6, "upper_mark_eV": -0.2}, "As 4s": {"electrons_per_atom": 0.5, "centre_eV": -10.59, "lower_mark_eV": -10.8, "upper_mark_eV": -9.5}, "As 4p": {"electrons_per_atom": 1.2, "centre_eV": -7.03, "lower_mark_eV": -7.5, "upper_mark_eV": -5.0}, "O 2p": {"electrons_per_atom": 5.0, "centre_eV": -4.3, "lower_mark_eV": -7.5, "upper_mark_eV": -1.9}}, "shares_within_0.3_eV_of_the_valence_band_top_percent": {"O 2p": 50, "Cr 3d": 44, "Sr 4d": 2, "the rest": 3}, "shares_within_0.3_eV_of_the_conduction_band_bottom_percent": {"Cr 3d": 68, "O 2p": 14, "As 4s": 5, "As 4p": 2, "Sr 4d": 1, "the rest": 11}, "shares_of_the_highest_filled_state_percent": {"O 2p": 56, "Cr 3d": 38, "Sr 4d": 3, "the rest": 3}, "shares_of_the_lowest_empty_state_percent": {"Cr 3d": 68, "O 2p": 11, "As 4s": 6, "As 4p": 2, "Sr 4d": 1, "the rest": 12}}, "ground_state": {"method": "r²SCAN+U", "program": "our DFT code", "energy_above_hull_meV_per_atom": 63, "magnetic_order": "antiferromagnetic"}, "run_times": {"this_property": ["Our DFT code, r²SCAN+U single point with density of states, 2 runs (32 atoms, 48 k-points, 486-point k-mesh for the density of states, spin-polarised): 3.1 to 4.7 min each on 16 vCPUs (AMD EPYC).", "Of these, the runs added for the analysis of the shells (methods run: r²SCAN+U) used 50 vCPU-minutes.", "Of these, the runs added for the analysis of the band edges (methods run: r²SCAN+U) used 75 vCPU-minutes.", "A calculation may also rest on runs that weren't added for it."]}}